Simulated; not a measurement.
{"formula": "C16H12BrMnN2O3S", "space_group": "P-1", "property": "spin–orbit splittings at the band edges", "method": {"name": "r²SCAN with spin–orbit coupling", "program": "dft", "known_error": "In our tests on 11 semiconductors with no atom heavier than tellurium, r²SCAN's split-off energies were typically 5% under the measured ones (in Carrier and Wei, arXiv:cond-mat/0403409), while its gaps are usually too narrow, and its spin splittings have had only one test against measurement (Sakano et al., arXiv:1205.3005)."}, "notes": ["The bands, and so the gap, were made self-consistent with spin–orbit coupling, with no atom moved.", "The crystal has an inversion, which with time reversal keeps every level twofold, so no band's spins are split.", "Coordinates of k are in the reciprocal axes of the conventional cell."], "caution": "The crystal's structure or ground state is in some doubt; see the notes after the results.", "values": {"r²SCAN_gap_without_the_coupling_eV": 1.56, "r²SCAN_gap_with_the_coupling_eV": 1.56, "valence_top_at": "zone-boundary point k = (0, 0.5, −0.5)", "conduction_bottom_at": "zone-boundary point k = (0, 0.5, −0.5)", "valence_spin_splitting_meV": 0, "valence_spin_splitting_coefficient_α_eV_Å": 0, "conduction_spin_splitting_meV": 0, "conduction_spin_splitting_coefficient_α_eV_Å": 0}, "structure": {"cell": {"a": 7.425, "b": 9.078, "c": 12.777, "alpha": 95.83, "beta": 91.49, "gamma": 104.46}, "sites": [["N", "2i", 0.0466, 0.3956, 0.2768], ["N", "2i", 0.1917, 0.2597, 0.4126], ["H", "2i", 0.0926, 0.7657, 0.0507], ["H", "2i", 0.1134, 0.5992, 0.3774], ["H", "2i", 0.2409, 0.3186, 0.9983], ["H", "2i", 0.2713, 0.0698, 0.4543], ["H", "2i", 0.2701, 0.6043, 0.558], ["H", "2i", 0.2966, 0.6804, 0.7998], ["H", "2i", 0.3604, 0.9029, 0.1468], ["H", "2i", 0.4234, 0.1948, 0.6242], ["H", "2i", 0.3966, 0.778, 0.036], ["H", "2i", 0.4201, 0.4669, 0.6815], ["H", "2i", 0.4394, 0.5455, 0.9258], ["H", "2i", 0.4322, 0.1595, 0.8582], ["Mn", "2i", 0.05, 0.1709, 0.2717], ["C", "2i", 0.0079, 0.6692, 0.0846], ["C", "2i", 0.0259, 0.5305, 0.8017], ["C", "2i", 0.0472, 0.9794, 0.2958], ["C", "2i", 0.0887, 0.8975, 0.8482], ["C", "2i", 0.089, 0.5945, 0.1557], ["C", "2i", 0.1144, 0.4791, 0.3637], ["C", "2i", 0.1812, 0.3795, 0.9436], ["C", "2i", 0.1945, 0.4082, 0.442], ["C", "2i", 0.2133, 0.5826, 0.8334], ["C", "2i", 0.2526, 0.1908, 0.1992], ["C", "2i", 0.2738, 0.1881, 0.4783], ["C", "2i", 0.273, 0.4858, 0.5382], ["C", "2i", 0.2921, 0.5065, 0.9038], ["C", "2i", 0.3588, 0.2594, 0.5749], ["C", "2i", 0.3566, 0.4097, 0.6061], ["C", "2i", 0.4189, 0.8074, 0.121], ["O", "2i", 0.0453, 0.8587, 0.3165], ["O", "2i", 0.1749, 0.9473, 0.9258], ["O", "2i", 0.3793, 0.1975, 0.1475], ["S", "2i", 0.3283, 0.6457, 0.1913], ["Br", "2i", 0.2535, 0.8727, 0.6323]], "relaxed_in": "r²SCAN+rVV10", "starting_structure": "a measured one from the Crystallography Open Database"}, "ground_state": {"method": "r²SCAN+rVV10", "program": "dft", "energy_above_hull_meV_per_atom": 277, "magnetic_order": "none"}, "notes_on_the_results": {"notes": ["Without the coupling, neither edge is a threefold level that lies clear of the other bands, so no split-off energy is given.", "The remaining notes are on the crystal's structure and ground state.", "Its volume ends 8% smaller and its cell's c ends 6% shorter than in the measured structure from which it began. The calculation leaves out thermal and zero-point expansion.", "In our tests on crystals of molecules, so narrow a gap in r²SCAN+rVV10 was typically 25 to 40% narrower than HSE06's."]}, "run_times": {"this_property": ["r²SCAN single point, 2 runs (72 atoms): 7 s (12 k-points) and 29 s (60 k-points) on 16 vCPUs (AMD EPYC).", "r²SCAN single point with band energies, 2 runs (72 atoms, 12 k-points): 23 s (bands at 24 k-points) and 36 s (bands at 69 k-points) on 16 vCPUs.", "r²SCAN+SOC single point with band energies (72 atoms, 12 k-points, with a search for the band edges over many further k-points): 23 s on 16 vCPUs (AMD EPYC).", "Together these used 31 vCPU-minutes."]}}